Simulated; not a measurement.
{"formula": "Mg2Rh5Si2As", "space_group": "P4/mbm", "property": "electric field gradients and quadrupole couplings", "method": {"name": "r²SCAN", "program": "dft", "known_error": "In our tests on 74 crystals, 83 quadrupole couplings of various elements lay typically 10% from the measured ones, and within 25% four times in five, though small ones can be far off."}, "notes": ["The gradients are for atoms at rest. Vzz is the tensor's principal value of largest size. A coupling is the size of eQVzz/h, for the isotope's tabulated quadrupole moment Q (Stone, IAEA, INDC(NDS)-0833, 2021). A site's number counts its element's sites in the structure's order."], "caution": "Some of these results are doubtful; see the notes after them.", "values": {"sites": {"Mg": {"Vzz_1e21_V_per_m2": 1.25, "asymmetry": 0.35, "isotope": "25Mg", "quadrupole_coupling_size_MHz": 5.99, "highest_NQR_line_MHz": 1.76}, "Rh1": {"Vzz_1e21_V_per_m2": 4.28, "asymmetry": 0.73}, "Rh2": {"Vzz_1e21_V_per_m2": 4.03, "asymmetry": 0.77}, "Si": {"Vzz_1e21_V_per_m2": -3.12, "asymmetry": 0.28}, "As": {"Vzz_1e21_V_per_m2": -0.44, "asymmetry": 0.0, "Vzz_axis": "along c", "isotope": "75As", "quadrupole_coupling_size_MHz": 3.34, "highest_NQR_line_MHz": 1.67}}}, "structure": {"cell": {"a": 9.373, "c": 3.344}, "sites": [["Mg", "4g", 0.1705, 0.6705, 0], ["Rh", "2c", 0, 0.5, 0.5], ["Rh", "8j", 0.075, 0.2047, 0.5], ["Si", "4g", 0.3712, 0.8712, 0], ["As", "2a", 0, 0, 0]], "relaxed_in": "r²SCAN", "starting_structure": "a calculated one from the Alexandria database"}, "ground_state": {"method": "r²SCAN", "program": "dft", "energy_above_hull_meV_per_atom": 82, "magnetic_order": "none"}, "notes_on_the_results": {"notes": ["At As, a coarser mesh of k-points changes the gradient by 5%.", "By Löwdin's projections, As's p orbital along the axis of Vzz holds 1.17 electrons, and the two across it 1.23 each on average. These counts move charge from anions to cations, so they compare only between sites with like neighbours, and to about 0.03 electron. In our tests an imbalance of under 0.2 electron followed the gradient poorly.", "At Mg, Rh1, Rh2 and Si, a coarser mesh of k-points may change the gradient by up to a quarter, or by 0.04 × 10²¹ V/m² where it is small."]}, "run_times": {"this_property": ["r²SCAN single point with electric field gradients, 2 runs (20 atoms): 15 s (288 k-points) and 24 s (640 k-points) on 16 vCPUs (Intel Xeon).", "r²SCAN single point (20 atoms, 288 k-points): 30 s on 16 vCPUs (Intel Xeon).", "Together these used 18 vCPU-minutes."]}}